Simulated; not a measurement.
{"formula": "NiTe2", "space_group": "P-3m1", "property": "relaxed structure and ground state", "method": {"name": "r²SCAN+D3", "program": "dft", "in_general": "The crystal is relaxed with density functional theory in a plane-wave PAW code, using r²SCAN+D3, with spin. That is r²SCAN, a meta-GGA functional, with the D3(BJ) correction for dispersion forces. DFT starts from a learned potential's guess (PET-MAD or PET-OMat) where that lies near the starting structure, and from the starting structure too where the guess goes far. A few collinear magnetic orders are tried wherever a moment survives, and the relaxation keeps the starting symmetry unless such an order lowers it. All this is at 0 K, for perfectly ordered crystals, without zero-point energy, spin–orbit coupling or a Hubbard U. D3 adds an attraction between pairs of atoms, whose strength goes by their elements and their numbers of neighbours. It is used with Becke–Johnson damping and without its three-body term. D4 has one, but its pair terms differ too, since they depend on charges and have other fitted numbers. In the binding between layers, chains or molecules, that difference outweighed the triples in about half of 38 crystals that we compared. For some elements the pairs' strength can change abruptly with the number of neighbours, which put steps of up to 75 meV per atom in the energies of their measured crystals as we scaled the cells. Such steps turned up with Cr, Mn, Fe, Co, Ni, Ge, Mo, Tc, Ru, Pd, In, Sn, W, Re, Tl and Pb, though seldom with some of them."}, "notes": ["This is the lowest state found from six collinear starts.", "The dispersion term of r²SCAN+D3 can change abruptly with an atom's number of neighbours. As we scaled measured crystals' cells, this put steps of up to 15 meV per atom in the energies of some with Ni. We didn't check this crystal or its elements' references for such a step. One could make its cell and energy wrong."], "values": {"volume_Å3_per_atom": 22.42, "density_g_per_cm3": 7.75, "formation_energy_eV_per_atom": -0.246, "band_gap_eV": 0.0, "magnetic_order": "none"}, "structure": {"cell": {"a": 3.846, "c": 5.251}, "sites": [["Ni", "1a", 0, 0, 0], ["Te", "2d", "1/3", "2/3", 0.2474]], "relaxed_in": "r²SCAN+D3", "starting_structure": "a measured one from the Crystallography Open Database", "before_relaxation": {"space_group": "P-3m1", "cell": {"a": 3.869, "c": 5.308}, "sites": [["Ni", "1a", 0, 0, 0], ["Te", "2d", "1/3", "2/3", 0.25]]}}, "measured": ["Measured at an unlisted temperature: a = 3.869 Å and c = 5.308 Å (Tengner, Zeitschrift für anorganische und allgemeine Chemie 239, 126, 1938; COD 1539163). Cells that old were often given in kX units, and so may be 0.2% too short. The relaxed volume is 2.2% smaller. In the measured cell, the relaxed fractional coordinates put every atom within 0.02 Å of its measured place."], "notes_on_the_results": {"notes": ["Relaxed NiTe₂: space group P-3m1, 3 atoms in the primitive cell, 22.42 Å³ per atom, 7.75 g/cm³", "Neighbours: Ni has 6 Te at 2.57 Å [NiTe₆ octahedron, angles 83 to 97°]. Te has 3 Ni at 2.57 Å. The shortest Ni–Ni distance is 3.85 Å.", "The strongest bonds, judged by their lengths, form layers, and the shortest contact between those is Te–Te at 3.46 Å.", "Formation energy: −0.246 eV per atom, from ferromagnetic fcc Ni (space group Fm-3m) and trigonal Te (space group P3_121).", "Magnetism: no moments.", "Band gap (r²SCAN+D3): none, so it is a metal. The density of states at the Fermi level, averaged over about 0.1 eV, is 0.51 per eV per atom."]}, "run_times": {"this_calculation": ["r²SCAN+D3 single point, 9 runs: from 4 s (3 atoms, 486 k-points, light settings) to 13 s (6 atoms, 350 k-points, spin-polarised, light settings) on 4 vCPUs, summing to 59 s.", "r²SCAN+D3 single point (6 atoms, 432 k-points, spin-polarised, light settings): 13 s on 16 vCPUs (Intel Xeon).", "r²SCAN+D3 relaxation (3 atoms, 700 k-points, 6 steps): 10 s on 4 vCPUs (AMD EPYC).", "r²SCAN+D3 relaxation, 3 runs (3 atoms, 3,757 k-points, 6 steps): from 10 s to 16 s (spin-polarised) on 16 vCPUs (AMD EPYC), summing to 40 s.", "r²SCAN+D3 single point with band energies (3 atoms, 800 k-points, bands at 406 k-points): 8 s on 4 vCPUs (AMD EPYC).", "s-dftd3, D3 dispersion energies at several volumes (3 atoms): 1 s on 4 vCPUs (Intel Xeon).", "Together these used 19 vCPU-minutes."]}}